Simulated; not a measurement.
{"formula": "LiPd2Tl", "space_group": "I4/mmm", "property": "Bader charges", "method": {"name": "r²SCAN, with Bader's analysis of the density", "program": "our DFT code", "known_error": "In our tests on over 100 crystals, our DFT code's and VASP's mean charges of an element differed by 0.01 e in the median, and by about 0.3 e at most, in perchlorates, where our DFT code's match a calculation with all the electrons."}, "notes": ["A Bader charge is not an oxidation state: in a salt it's usually smaller, and in an alloy it also counts how the atoms share the space.", "Our own script averages the atoms' charges, and gives any maximum of the density on a bond between two like atoms of a non-metal or metalloid to those atoms.", "Electrons between the atoms, as in an electride, count as an atom's unless the density has a maximum there.", "The values leave out spin–orbit coupling."], "caution": "The crystal's structure or ground state is in some doubt; see the notes after the results.", "structure": {"cell": {"a": 4.153, "c": 7.486}, "sites": [["Li", "2a", 0, 0, 0], ["Pd", "4d", 0, 0.5, 0.25], ["Tl", "2b", 0, 0, 0.5]], "relaxed_in": "r²SCAN", "starting_structure": "a calculated one from the Materials Project"}, "values": {"mean_charges_e": {"Li": 0.86, "Pd": -0.49, "Tl": 0.13}, "mean_basin_volumes_Å3": {"Li": 3.4, "Pd": 20.3, "Tl": 20.5}}, "ground_state": {"method": "r²SCAN", "program": "our DFT code", "energy_above_hull_meV_per_atom": 0, "magnetic_order": "none"}, "notes_on_the_results": {"notes": ["The remaining notes are on the crystal's structure and ground state.", "Learned potentials relaxed some other structures of this formula and put them higher, and DFT didn't calculate them, so one may still be lower."]}, "run_times": {"this_property": ["Our DFT code, r²SCAN single point with Bader charges (4 atoms, 3,456 k-points): 10 s on 4 vCPUs (AMD EPYC)."]}}